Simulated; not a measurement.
{"formula": "Y2CoO5", "space_group": "Pnma", "property": "magnetic ground state among collinear orders", "method": {"name": "r²SCAN+U (U = 2.3 eV on Co)", "program": "dft", "known_error": "On oxides and halides with a U in our tests, it told rightly whether a magnet has a net moment or is an antiferromagnet in 158 of 184, missed measured ordered moments by 0.3 μB on average, and gave an order to 10 of 11 that really have none. Its competing phases and elements may have used any of our builds. Put on one zero, their energies agreed within 0.13 meV per atom in nine of ten, but about one magnetic run in fifty ended in another state."}, "notes": ["The moments are spins alone, and a site's is that within a sphere whose radius is about 0.4 of its atom's shortest bond.", "A label such as O1 counts that element's sites, in the structure's order.", "The polarisation is averaged over about 0.1 eV."], "caution": "Some of these results are doubtful; see the notes after them.", "values": {"magnetic_order": "ferromagnetic", "kind_of_order_is_decided_in_this_method": true, "net_moment_μB_per_formula_unit": 3.0, "magnetisation_T": 0.33, "site_moments_μB": {"Co": 2.35, "O1": 0.32, "O2": 0.04, "O3": -0.04}, "spin_polarisation_at_fermi_level_percent": 100, "whole_band_gap_of_the_insulating_spin_eV": 1.62, "list_of_orders": [{"order": "parallel spins", "energy_meV_per_magnetic_atom": 0}, {"order": "spins opposed in none of the Co–Co pairs at 3.68 Å, all at 4.96 Å and none at 5.87 Å", "energy_meV_per_magnetic_atom": 5.6}, {"order": "spins opposed in none of the Co–Co pairs at 3.68 Å, 1/4 at 4.96 Å and 1/4 at 5.87 Å", "energy_meV_per_magnetic_atom": 7.2}, {"order": "spins opposed in none of the Co–Co pairs at 3.68 Å, all at 4.96 Å and half at 5.87 Å", "energy_meV_per_magnetic_atom": 12.4}, {"order": "spins opposed in all of the Co–Co pairs at 3.68 Å, half at 4.96 Å and none at 5.87 Å", "energy_meV_per_magnetic_atom": 29}]}, "structure": {"cell": {"a": 10.245, "b": 3.681, "c": 11.114}, "sites": [["Y", "4c", 0.1056, 0.25, 0.2218], ["Y", "4c", 0.1371, 0.25, 0.557], ["Co", "4c", 0.182, 0.25, 0.8787], ["O", "4c", 0.0158, 0.25, 0.8363], ["O", "4c", 0.2207, 0.25, 0.0395], ["O", "4c", 0.2617, 0.25, 0.381], ["O", "4c", 0.2623, 0.25, 0.7286], ["O", "4c", 0.4903, 0.25, 0.1034]], "relaxed_in": "r²SCAN+U (U = 2.3 eV on Co)", "starting_structure": "a calculated one from the Alexandria database"}, "ground_state": {"method": "r²SCAN+U", "program": "dft", "energy_above_hull_meV_per_atom": 87}, "notes_on_the_results": {"notes": ["By their coarse meshes of k-points, the list's energies can be several meV off.", "The pairs that O bridges at over 140° are Co–O–Co at 3.68 Å (145°).", "This is the lowest state found from 11 collinear starts. The list's distances and energies, per Co, are from rougher runs with fewer k-points, on the structure relaxed from parallel spins. With the full k-points, and relaxed only where that promised a gain, the best other state lies 5.4 meV per Co higher. The list leaves out further states, from +14.5 up.", "The electrons with a U may settle in several states, and this is the lowest that a search found in this cell.", "It is a half-metal, with its gap in the minority spin.", "The crystal comes out as a metal with its U, which suits insulators: a U favours moments, and an order of charges or orbitals that would open a gap can be missed."]}}